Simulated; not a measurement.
{"formula": "SrHfF6", "space_group": "P2_1/c", "property": "refractive index and optical absorption", "method": {"name": "r²SCAN by independent particles, moved to HSE06's gap, without excitons, local fields, phonons or spin–orbit coupling", "program": "dft", "known_error": "In our tests on 54 crystals with direct gaps over 1.2 eV, it missed the refractive index measured below the gap by 3% on average, while Abbe numbers were about a quarter too high, and absorption near the edge was often only half the measured."}, "notes": ["The onsets rest on HSE06's gap, which is too narrow in such halides, and leave out excitons, which lower a real edge and so take back part of that error. In our tests on five, that gap lay from 1.5 eV under the measured edge of absorption to 0.3 above it.", "The remaining notes are on the crystal's structure and ground state.", "A real form can lie above another if it is made at high pressure or temperature. DFT can also misrank two forms, as r²SCAN puts rutile above anatase, and hcp Co above bcc.", "The gap of a halide in r²SCAN is typically 25 to 35% too narrow, by our tests."], "values": {"refractive_index_at_long_wavelengths": 1.46, "electronic_permittivity": 2.13, "refractive_index_at_589_nm": 1.47, "birefringence_at_long_wavelengths": 0.005, "birefringence_at_589_nm": 0.005, "abbe_number": 95, "onset_of_direct_absorption_at_1_per_μm_eV": 9.63, "onset_above_band_gap_eV": 0.15, "onset_of_direct_absorption_at_10_per_μm_eV": 9.98, "direct_absorption_at_589_nm_per_μm": 0, "efficiency_of_an_ideal_solar_cell_0.5_μm_thick_by_direct_absorption_percent": 0.0}, "structure": {"cell": {"a": 5.983, "b": 6.031, "c": 14.378, "beta": 99.05}, "sites": [["Sr", "4e", 0.1498, 0.0975, 0.1384], ["Hf", "4e", 0.3248, 0.1363, 0.4021], ["F", "4e", 0.1031, 0.6041, 0.911], ["F", "4e", 0.1079, 0.2115, 0.7935], ["F", "4e", 0.1347, 0.1383, 0.9619], ["F", "4e", 0.405, 0.4988, 0.7836], ["F", "4e", 0.4127, 0.1067, 0.5534], ["F", "4e", 0.4281, 0.644, 0.5916]], "relaxed_in": "r²SCAN", "starting_structure": "a measured one from the Crystallography Open Database"}, "ground_state": {"method": "r²SCAN", "program": "dft", "energy_above_hull_meV_per_atom": 15, "magnetic_order": "none"}, "notes_on_the_results": {"notes": ["Every transition is moved up by 1.36 eV, which makes the least direct gap 9.50 eV, as in HSE06. The band gap in HSE06 is 9.48 eV, and without phonons nothing is absorbed between the two.", "The transition across r²SCAN's least direct gap, at Γ, is forbidden or nearly so: its Kane energy 2|p|²/m is under 0.01 eV. The first transition at that point whose mean Kane energy is 1 eV or more lies 0.06 eV higher.", "Some polarisation reaches 1 per μm at 9.58 eV, and at 9.66 eV all of them do, a spread of 0.08 eV. The first polarisation lies at 3° from c and the last at 7° from a, 71° apart.", "Up to 17 eV, the mean ε₂, smoothed, has peaks of 3.3 at 10.5 eV and 2.6 at 13.4 eV.", "The remaining notes are on the crystal's structure and ground state.", "The crystal lies 15 meV per atom above another structure of this formula, one from OQMD in space group Cmme."]}, "run_times": {"this_property": ["HSE06 single point with band energies (32 atoms, 18 k-points, bands at 8 k-points): 46 s on 16 vCPUs (AMD EPYC).", "r²SCAN single point with independent-particle optics, 2 runs (32 atoms, 40 k-points): 29 s (1 k-point for the optics, 124 empty bands) and 8.1 min (168 empty bands) on 16 vCPUs (AMD EPYC).", "Together these used 2.5 vCPU-hours."]}}